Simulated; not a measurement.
{"material": "amorphous SiO₂/largely crystalline HfO₂ with an oxide layer of Zr, at 3.6×10¹⁴ cations/cm²", "family": "thinner and thicker dipole layers between amorphous silica and largely crystalline hafnia", "design": {"dopant": "Zr", "codopant": null, "share": 50, "cations": 4}, "added_cations_1e14_per_cm2": {"Zr": 3.63}, "method": "Learned potentials made this structure. NEP89 quenched the two films, and PET-MAD relaxed them, and then, with every mass set to 25 u, melted the middle of the stack at 5000 K, held it at 3200 K for 4.5 ps, cooled it to 1400 K in 9 ps and then to 100 K, and relaxed it. r²SCAN at 500 eV (PAW, Γ point, dipole correction) then relaxed it for up to 12 steps, towards 0.12 eV/Å. Atoms tagged 0 stayed where the potentials put them, and those tagged 2 moved as one body. The undoped stacks' and crystalline oxides' values were calculated beforehand in the DFT code, with the same PAW files. A threshold shift is the vacuum step of a blank, which is the same stack with a layer of HfO₂, less this stack's. The blank's layer has as many cations as this one. What HSE06 adds to the blank is taken from a blank with eight. No cell was tested for whether bonds still join the silica to the hafnia.", "check_against_measurements": "At this dose the method failed its check. With La, Al and Y, mean shifts from the blank were 0.165 V off, where predicting no shift gives 0.166, though the three came out in the measured order. From the stack with no layer, which wasn't the check's zero, they were 0.05 V off. The measured values were interpolated or scaled from other doses, and the other elements and quantities are unchecked at this one. No measured shift was compared for Zr.", "limits": "There is no silicon channel, gate metal or fixed charge, and the layer was put at the interface by hand. The potentials have no explicit long-range electrostatics. PET-MAD's energies favour large dipoles more than r²SCAN's do, so it probably exaggerates differences between layers. The slab's free faces can set its gap. The melt's height is fixed by an assumed volume for each oxide, which the added thickness mostly repeats.", "note": "This is one small glass. Its step scatters from glass to glass by 0.6 to 1.2 V, depending on the layer, so only the mean of many is a prediction. A state's shares are as the DFT code divides it among the atoms, and another division would give other shares.", "zero_of_the_shifts": "The blank only adds HfO₂ to HfO₂, which should shift nothing, yet its vacuum step lies 0.21 ± 0.05 V from that of the stack with no layer, for an unknown cause. So the zero of these shifts is unsure by about that much, and those from the blank were mostly more negative than the measured ones. This layer's mean shift is negative from the blank and positive from the stack with no layer, so the calculation doesn't show which way it moves a threshold.", "threshold_shift_of_all_cells_V": {"mean": -0.005, "standard_error": 0.066, "cells": 126, "mean_from_the_stack_with_no_layer": 0.207}, "r2SCAN": {"vacuum_step_hafnia_less_silica_eV": -0.843, "slab_gap_eV": 3.912, "highest_filled_state_shares": {"O": 0.95, "Si": 0.0, "Hf": 0.04, "Zr": 0.0}, "lowest_empty_state_shares": {"O": 0.37, "Si": 0.01, "Hf": 0.34, "Zr": 0.28}, "threshold_shift_V": -0.77, "largest_force_left_eV_per_angstrom": 0.109, "dopants": {"Zr": {"effective_coordination_number": 4.65, "oxygen_bond_angstrom": 2.027, "share_of_its_oxygens_on_Si": 0.42, "share_of_its_oxygens_on_Hf": 0.63}}, "Si_O_Si_bridges": 42, "oxygens_on_one_Si": 12, "O_O_bonds": 0}, "structure_from_the_learned_potentials": {"cell_angstrom": [10.5, 10.5, 28.0], "elements": "O O O O O O Si O O O O Si O Si O O O O O O Si Si O O O Si O O Si Si O O Si O O O Si Si O O O Si O Si O Si O O O O O Si Si Si O O Si Si O Si O Si O Si O O O Si O O O Si O Hf Hf O O Hf O Hf Hf O O Hf O O Hf O O O O O Hf Hf Hf O O O O O O Hf O Hf O O O Hf O Hf O Hf Hf Hf O O Hf O O O O O O Hf O O O O O O O O Hf O O O Hf Hf O O Hf Hf O O O Zr O O O Zr O O O Zr Zr O", "tags": "011100101001001010101011100101000010110010110100011001110010010011011101122211221122222221111111222122221222111221111121211112221121122121222111111111111111", "positions_angstrom": [[5.513, 0.102, 5.634], [9.58, 0.627, 9.845], [10.469, 6.331, 12.478], [6.254, 6.906, 10.331], [1.048, 9.253, 6.397], [4.401, 6.578, 8.522], [4.315, 3.801, 9.713], [0.268, 1.223, 5.592], [5.085, 1.023, 12.571], [9.171, 1.807, 7.578], [7.974, 6.078, 5.464], [4.981, 2.625, 12.393], [6.774, 4.021, 6.443], [9.333, 6.546, 8.206], [7.55, 0.005, 12.44], [2.059, 8.61, 8.711], [10.255, 8.775, 11.692], [5.366, 3.629, 8.524], [9.544, 6.753, 9.835], [2.837, 3.448, 9.084], [5.173, 7.65, 9.419], [8.251, 4.642, 6.243], [4.096, 5.18, 10.562], [8.18, 7.368, 11.945], [6.342, 3.251, 13.032], [6.03, 10.327, 8.648], [4.247, 4.987, 6.48], [6.209, 0.061, 10.248], [10.263, 1.562, 8.731], [2.507, 8.478, 10.248], [8.074, 7.434, 7.651], [4.642, 2.486, 6.225], [9.298, 1.867, 5.958], [9.106, 3.44, 5.521], [0.295, 0.426, 12.864], [2.879, 0.58, 6.132], [6.045, 10.402, 11.891], [2.758, 5.787, 11.292], [4.71, 0.629, 8.107], [7.489, 8.835, 5.537], [2.22, 1.871, 14.474], [4.408, 0.924, 6.517], [1.955, 7.013, 10.604], [2.118, 2.785, 13.138], [7.22, 0.104, 7.594], [7.802, 3.777, 12.558], [5.75, 8.758, 8.41], [9.016, 5.047, 7.632], [2.831, 7.26, 6.576], [1.881, 2.239, 11.568], [2.138, 9.525, 11.433], [1.318, 0.357, 6.513], [1.547, 7.996, 7.303], [1.664, 3.256, 10.274], [3.302, 6.355, 12.696], [1.624, 4.656, 11.076], [7.268, 7.373, 6.218], [4.265, 6.544, 6.9], [5.416, 9.032, 12.463], [5.257, 3.793, 6.912], [1.049, 0.831, 8.05], [7.025, 6.317, 11.596], [5.643, 7.14, 6.258], [7.098, 10.354, 5.982], [4.922, 2.782, 10.795], [4.114, 8.418, 10.349], [0.276, 7.023, 7.586], [0.978, 9.492, 12.598], [6.183, 6.177, 13.001], [0.308, 2.9, 9.485], [8.124, 0.929, 5.32], [9.703, 7.261, 11.399], [9.558, 6.506, 18.008], [0.343, 1.756, 22.249], [0.343, 7.011, 22.247], [5.596, 2.909, 22.671], [7.288, 4.696, 16.725], [5.436, 3.562, 17.176], [9.097, 8.161, 22.672], [9.094, 9.596, 21.143], [0.408, 10.398, 18.343], [9.102, 9.51, 18.938], [2.088, 8.159, 22.673], [7.343, 7.012, 22.252], [7.342, 0.507, 20.663], [3.842, 0.507, 20.66], [2.093, 4.345, 21.15], [5.594, 8.16, 22.68], [9.094, 5.718, 22.621], [8.402, 4.611, 13.866], [6.675, 2.039, 17.594], [2.144, 7.219, 17.335], [7.04, 5.805, 15.022], [2.036, 8.881, 15.97], [7.519, 0.494, 18.4], [6.123, 7.643, 15.211], [7.346, 3.233, 20.856], [3.843, 5.758, 20.665], [0.346, 5.75, 20.668], [8.862, 6.784, 15.373], [0.345, 3.224, 20.858], [3.842, 7.009, 22.252], [5.59, 0.469, 22.617], [2.092, 9.594, 21.142], [1.724, 0.3, 16.622], [0.343, 8.474, 20.849], [2.096, 5.716, 22.622], [5.595, 4.349, 21.146], [7.431, 9.668, 16.841], [3.666, 0.312, 18.443], [3.501, 7.7, 15.034], [5.593, 9.597, 21.148], [9.097, 4.347, 21.149], [7.594, 5.497, 18.557], [4.723, 6.757, 17.484], [9.086, 4.203, 19.068], [3.534, 5.99, 16.172], [5.586, 9.953, 18.837], [2.091, 2.906, 22.678], [5.812, 4.442, 18.899], [3.844, 3.232, 20.861], [7.188, 7.38, 17.994], [1.628, 4.454, 19.021], [5.626, 8.443, 17.094], [3.684, 3.33, 13.05], [9.092, 0.466, 22.616], [3.844, 8.48, 20.863], [0.342, 0.5, 20.664], [3.895, 9.495, 16.885], [1.241, 5.813, 15.561], [7.342, 5.759, 20.668], [0.131, 8.955, 16.838], [8.835, 8.105, 16.969], [9.094, 2.908, 22.676], [5.591, 5.718, 22.62], [3.282, 4.124, 16.84], [7.344, 1.763, 22.245], [0.168, 2.956, 18.718], [7.342, 8.481, 20.861], [2.092, 0.464, 22.614], [3.842, 1.759, 22.246], [10.409, 5.38, 14.166], [0.528, 3.591, 16.848], [2.125, 9.618, 19.05], [5.193, 4.957, 15.418], [0.867, 5.732, 17.688], [4.096, 1.861, 17.24], [8.818, 2.642, 12.126], [0.97, 3.865, 13.543], [9.216, 0.752, 11.76], [1.414, 8.903, 14.026], [9.457, 1.402, 18.197], [7.597, 4.826, 11.324], [4.725, 7.555, 13.477], [2.212, 2.373, 16.413], [1.728, 1.679, 18.568]]}, "structure_after_r2SCAN": {"cell_angstrom": [10.5, 10.5, 28.0], "elements": "O O O O O O Si O O O O Si O Si O O O O O O Si Si O O O Si O O Si Si O O Si O O O Si Si O O O Si O Si O Si O O O O O Si Si Si O O Si Si O Si O Si O Si O O O Si O O O Si O Hf Hf O O Hf O Hf Hf O O Hf O O Hf O O O O O Hf Hf Hf O O O O O O Hf O Hf O O O Hf O Hf O Hf Hf Hf O O Hf O O O O O O Hf O O O O O O O O Hf O O O Hf Hf O O Hf Hf O O O Zr O O O Zr O O O Zr Zr O", "tags": "011100101001001010101011100101000010110010110100011001110010010011011101122211221122222221111111222122221222111221111121211112221121122121222111111111111111", "positions_angstrom": [[5.513, 0.102, 5.634], [9.611, 0.554, 9.797], [10.454, 6.175, 12.422], [6.294, 6.867, 10.249], [1.048, 9.253, 6.397], [4.401, 6.578, 8.522], [4.314, 3.737, 9.709], [0.268, 1.223, 5.592], [4.99, 0.864, 12.541], [9.171, 1.807, 7.578], [7.974, 6.078, 5.464], [4.884, 2.458, 12.33], [6.774, 4.021, 6.443], [9.333, 6.546, 8.206], [7.492, -0.146, 12.465], [2.059, 8.61, 8.711], [10.153, 8.648, 11.663], [5.366, 3.629, 8.524], [9.506, 6.682, 9.826], [2.837, 3.448, 9.084], [5.181, 7.644, 9.409], [8.251, 4.642, 6.243], [4.122, 5.104, 10.57], [8.13, 7.139, 11.971], [6.264, 3.091, 12.921], [6.03, 10.327, 8.648], [4.247, 4.987, 6.48], [6.206, -0.007, 10.263], [10.263, 1.562, 8.731], [2.503, 8.387, 10.233], [8.074, 7.434, 7.651], [4.642, 2.486, 6.225], [9.298, 1.867, 5.958], [9.106, 3.44, 5.521], [0.236, 0.268, 12.838], [2.879, 0.58, 6.132], [5.992, 10.253, 11.905], [2.742, 5.682, 11.248], [4.71, 0.629, 8.107], [7.489, 8.835, 5.537], [2.157, 1.556, 14.281], [4.408, 0.924, 6.517], [1.977, 6.894, 10.498], [2.03, 2.561, 13.023], [7.22, 0.104, 7.594], [7.71, 3.56, 12.342], [5.75, 8.758, 8.41], [9.016, 5.047, 7.632], [2.831, 7.26, 6.576], [1.835, 2.08, 11.432], [2.064, 9.382, 11.429], [1.318, 0.357, 6.513], [1.547, 7.996, 7.303], [1.648, 3.189, 10.224], [3.213, 6.226, 12.668], [1.617, 4.547, 11.083], [7.268, 7.373, 6.218], [4.265, 6.544, 6.9], [5.386, 8.874, 12.476], [5.257, 3.793, 6.912], [1.049, 0.831, 8.05], [6.957, 6.15, 11.508], [5.643, 7.14, 6.258], [7.098, 10.354, 5.982], [4.855, 2.632, 10.734], [4.11, 8.374, 10.358], [0.276, 7.023, 7.586], [0.898, 9.322, 12.575], [6.059, 5.946, 12.855], [0.275, 2.923, 9.437], [8.124, 0.929, 5.32], [9.642, 7.117, 11.4], [9.322, 6.034, 17.875], [0.089, 1.19, 22.026], [0.09, 6.444, 22.024], [5.342, 2.343, 22.447], [7.086, 4.206, 16.515], [5.217, 3.085, 16.944], [8.843, 7.594, 22.449], [8.84, 9.029, 20.92], [0.168, 9.932, 18.152], [8.866, 9.0, 18.726], [1.835, 7.592, 22.45], [7.089, 6.446, 22.029], [7.089, -0.06, 20.439], [3.589, -0.06, 20.437], [1.84, 3.778, 20.927], [5.34, 7.594, 22.456], [8.84, 5.152, 22.397], [8.328, 4.33, 13.661], [6.421, 1.532, 17.38], [1.989, 6.755, 17.291], [6.868, 5.365, 14.857], [1.861, 8.438, 15.894], [7.279, 0.017, 18.208], [6.007, 7.225, 15.112], [7.093, 2.666, 20.632], [3.59, 5.191, 20.442], [0.093, 5.183, 20.444], [8.7, 6.347, 15.235], [0.091, 2.657, 20.635], [3.589, 6.442, 22.028], [5.337, -0.098, 22.394], [1.839, 9.027, 20.919], [1.47, -0.126, 16.41], [0.09, 7.907, 20.626], [1.842, 5.15, 22.398], [5.341, 3.783, 20.923], [7.192, 9.198, 16.676], [3.42, -0.128, 18.289], [3.385, 7.332, 14.985], [5.339, 9.031, 20.925], [8.843, 3.781, 20.926], [7.356, 5.005, 18.353], [4.53, 6.276, 17.354], [8.83, 3.692, 18.85], [3.328, 5.558, 16.014], [5.351, 9.448, 18.67], [1.838, 2.339, 22.455], [5.582, 3.906, 18.676], [3.59, 2.665, 20.638], [6.971, 6.898, 17.833], [1.429, 3.924, 18.815], [5.392, 7.977, 16.991], [3.584, 3.158, 12.979], [8.839, -0.1, 22.393], [3.591, 7.914, 20.64], [0.089, -0.067, 20.441], [3.683, 9.086, 16.746], [1.085, 5.492, 15.467], [7.089, 5.192, 20.445], [-0.067, 8.456, 16.682], [8.613, 7.661, 16.847], [8.84, 2.342, 22.452], [5.338, 5.152, 22.397], [3.1, 3.661, 16.603], [7.09, 1.196, 22.022], [-0.089, 2.488, 18.466], [7.089, 7.914, 20.638], [1.838, -0.103, 22.391], [3.589, 1.192, 22.023], [10.269, 5.124, 14.052], [0.318, 3.16, 16.636], [1.884, 9.129, 18.819], [4.999, 4.597, 15.218], [0.67, 5.324, 17.612], [3.848, 1.403, 17.081], [8.695, 2.424, 11.864], [0.85, 3.594, 13.441], [9.162, 0.525, 11.699], [1.303, 8.615, 13.941], [9.202, 0.914, 18.0], [7.493, 4.661, 11.155], [4.673, 7.356, 13.454], [2.001, 1.936, 16.227], [1.472, 1.201, 18.39]]}, "run_times": ["melt and quench of 2 cells with the learned potential PET-MAD, 64 runs (156 atoms): 1,876 to 5,556 s each on 4 vCPUs (AMD EPYC, Intel Xeon).", "r²SCAN relaxation, 128 runs (156 atoms): 100 to 693 s each on 16 vCPUs (AMD EPYC, Intel Xeon).", "HSE06 single point, 4 runs (156 atoms): 367 to 879 s each on 16 vCPUs (AMD EPYC, Intel Xeon)."]}